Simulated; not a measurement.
{"material": "amorphous Hf₅₁Al₄₉ oxynitride with 14% N", "nominal_atomic_percent": {"Al": 18.56, "Hf": 19.32, "N": 8.7, "O": 53.43}, "how_its_cells_were_made": "The learned potential PET-MAD-S 1.6 cooled 6 melts of about 102 atoms (starting temperature 4100 to 4400 K) at 90 to 97 K/ps, with its pressure corrected to DFT's, to 45% of their starting temperature, and then to 300 K in a few ps. VASP, in r²SCAN+rVV10 without spin, then relaxed each glass's atoms and volume at 0 K. Springs kept the hot anions from pairing. So fast a quench leaves more disorder than a real glass has, and the composition may really crystallise or unmix.", "cell": "Number 6 of 6. One cell's values scatter about the glass's.", "atoms_in_the_cell": {"Al": 19, "Hf": 20, "N": 9, "O": 55}, "structure": {"method": "A learned potential's quench, last relaxed in r²SCAN+rVV10 by our DFT code.", "cubic_cell_side_angstrom": 10.496, "positions_angstrom": {"Al": [[5.35, 0.2, 4.28], [10.47, 1.53, 8.03], [8.92, 1.52, 0.11], [2.32, 2.71, 6.2], [10.39, 7.53, 5.1], [6.84, 6.24, 1.63], [6.92, 7.02, 9.27], [3.82, 5.46, 2.3], [5.63, 7.75, 6.64], [6.62, 10.26, 9.1], [5.09, 2.91, 8.08], [1.38, 9.81, 9.36], [2.41, 2.44, 9.85], [9.6, 6.89, 10.22], [8.01, 3.3, 2.35], [4.21, 5.17, 9.11], [9.96, 0.03, 2.64], [4.08, 5.21, 5.88], [1.95, 4.92, 4.33]], "Hf": [[6.95, 9.53, 1.31], [1.41, 5.02, 0.42], [7.23, 1.24, 6.54], [3.89, 0.21, 6.94], [3.81, 0.01, 1.7], [2.16, 7.43, 6.92], [0.06, 5.07, 7.42], [2.01, 10.11, 4.29], [9.28, 8.81, 7.5], [9.54, 5.62, 3.04], [4.45, 7.92, 3.85], [7.58, 3.97, 9.53], [9.78, 2.69, 5.05], [7.77, 8.72, 4.09], [5.4, 3.09, 4.19], [1.59, 8.13, 1.48], [1.0, 2.51, 2.45], [7.48, 4.76, 6.3], [5.48, 2.53, 1.0], [4.04, 8.23, 9.42]], "N": [[7.74, 5.85, 0.0], [5.62, 9.43, 2.86], [2.81, 9.36, 0.16], [7.71, 2.79, 0.65], [5.48, 3.7, 9.76], [2.97, 8.86, 2.82], [4.02, 9.69, 5.17], [0.08, 7.1, 6.98], [9.69, 3.52, 3.0]], "O": [[9.29, 9.01, 5.46], [7.71, 7.74, 2.07], [5.18, 6.53, 9.67], [8.29, 10.18, 2.66], [3.44, 2.23, 7.72], [6.76, 6.67, 7.44], [5.59, 0.45, 0.57], [7.6, 9.97, 7.62], [3.55, 1.86, 0.53], [2.08, 0.82, 2.58], [9.46, 4.66, 5.66], [0.17, 5.6, 9.43], [7.57, 5.01, 2.69], [2.76, 4.22, 9.63], [3.54, 3.62, 5.15], [5.27, 1.59, 5.69], [2.21, 0.94, 5.91], [0.42, 8.4, 10.24], [7.62, 2.94, 5.14], [0.77, 3.02, 7.18], [6.26, 7.85, 5.03], [4.54, 4.6, 7.49], [10.44, 6.38, 1.34], [1.05, 3.08, 0.49], [5.21, 6.62, 2.22], [6.2, 8.68, 9.96], [1.46, 8.46, 5.28], [1.23, 3.25, 4.65], [2.07, 5.38, 6.25], [4.1, 7.03, 6.12], [1.43, 1.15, 9.19], [9.27, 1.45, 6.58], [0.34, 9.04, 2.84], [5.69, 1.04, 8.18], [6.82, 3.21, 7.5], [7.99, 0.07, 10.26], [2.57, 9.26, 7.99], [10.49, 10.15, 8.15], [10.15, 1.13, 1.32], [2.94, 6.71, 8.68], [7.01, 10.48, 4.99], [6.68, 2.3, 2.85], [8.58, 7.8, 9.08], [0.02, 1.03, 3.99], [0.68, 6.18, 4.08], [4.48, 1.38, 3.22], [3.44, 5.95, 3.98], [5.05, 9.01, 7.76], [2.02, 4.39, 2.47], [8.81, 6.92, 4.38], [4.75, 3.96, 2.32], [5.77, 4.9, 5.18], [9.29, 2.31, 9.1], [8.65, 4.89, 7.98], [2.76, 6.41, 1.11]]}}, "density": {"method": "The volume that VASP's r²SCAN+rVV10 gave after the learned potential's quench.", "known_error": "It was 4% from the measured density (root mean square) in 45 oxide glasses and dense films.", "g_per_cm3": 7.31}, "thermal_conductivity": {"method": "Calculated by the harmonic theory of Allen and Feldman, in r²SCAN+rVV10 without spin, by our plane-wave PAW DFT code. That relaxed the cell's atoms again at its volume, to 0.003 eV/Å, and found its force constants by perturbation theory, at 500 eV and Γ. They were interpolated to 4×4×4 wavevectors, with the long-ranged forces of the Born charges. A mode's diffusivity sums its couplings to the others by the heat flux, and we gave that sum's delta function a Gaussian's standard deviation of 1.3 meV, which is four spacings of the lower half of the modes. The modes have Bose–Einstein statistics, and the structure is frozen at every temperature. Anharmonicity, the long free paths of sound waves, any electrons' heat and a film's interfaces are left out.", "known_error": "It usually reads low, and it failed its check on films. For about 55 bulk oxide glasses at room temperature, it gave a median 0.8 of the measured value, and 0.65 to 1.1 for eight in ten. About a quarter of those were measured as diffusivities, which we multiplied by our own heat capacities. For 19 oxide and nitride films the median was 0.8 too, but that range was 0.5 to 1.6, and it predicted the changes between one laboratory's films no better than assuming none. In–Zn and In–Ga–Zn oxides read 0.45 to 0.75, and no oxide of Hf or Zr could be checked. Other temperatures are nearly unchecked, and the cold values can be much lower still, as Si₃N₄'s was at 100 K.", "cautions": ["Some of these results are doubtful; see the notes after them."], "at_300_k_w_per_m_k": 0.89, "along_x_y_and_z_at_300_k_w_per_m_k": [0.902, 0.889, 0.879], "by_temperature_w_per_m_k": {"100 K": 0.365, "150 K": 0.543, "200 K": 0.691, "250 K": 0.805, "300 K": 0.89, "400 K": 1.0, "500 K": 1.06, "600 K": 1.1}, "notes_on_the_results": {"cautions": ["In this cell, some interpolated modes away from Γ are imaginary, and are left out."]}}, "dielectric_response": {"method": "Perturbation theory in r²SCAN+rVV10 by our DFT code, on a shifted 2×2×2 mesh, with the ions' part from the harmonic modes at Γ. One soft mode can dominate that part in a cell.", "known_error": "These weren't themselves checked against measurements. In 356 oxide cells both constants were a median 2% above those of a method in VASP, whose static constant erred by about 25% against measured oxides. That one was 1.6 to 1.8 times too high for five of nine films with much La or Zr, and only 0.4 to 0.6 of the four highest measured constants, those of Nb₂O₅, SrTa₂O₆, LaLuO₃ and a bismuth borate.", "electronic_dielectric_constant": 4.14, "static_dielectric_constant": 21.0, "mean_born_charges_e": {"Al": 2.99, "Hf": 4.7, "N": -2.78, "O": -2.29}}, "run_times": ["r²SCAN+rVV10 relaxation, perturbation theory with a field and Allen–Feldman sums in our DFT code (103 atoms): 691 s on 16 vCPUs (AMD EPYC)."]}